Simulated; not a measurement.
{"formula": "BaCaSn", "space_group": "P4/nmm", "property": "relaxed structure and formation energy", "method": {"name": "r²SCAN", "program": "dft", "known_error": "On alloys and other crystals with few anions or none in our tests, it missed measured formation enthalpies by 0.05 eV per atom and volumes by 1.5% on average. Its competing phases and elements may have used any of our builds. Put on one zero, their energies agreed within 0.13 meV per atom in nine of ten, but about one magnetic run in fifty ended in another state."}, "notes": ["A learned potential took the relaxation's first steps, and DFT finished it. No distortion of lower symmetry was looked for, except any that an order of spins or orbitals brings, so the crystal may be unstable against one.", "The values with spin–orbit coupling rest on a further run, with no atom moved. All the others leave it out.", "The hull is built from a list of measured and predicted phases of these elements, in the same method. Most of those were relaxed by a learned potential and then loosely by DFT, which in a few left the potential's cell as it was.", "The formation energy is relative to bcc Ba, fcc Ca and grey Sn.", "With spin–orbit coupling a gap in r²SCAN is usually too narrow, so it needn't be nearer the real one than the gap without."], "caution": "Some of these results are doubtful; see the notes after them.", "structure": {"origin_choice": 2, "cell": {"a": 5.272, "c": 8.415}, "sites": [["Ba", "2c", 0.25, 0.25, 0.3555], ["Ca", "2a", 0.75, 0.25, 0], ["Sn", "2c", 0.25, 0.25, 0.7759]], "relaxed_in": "r²SCAN", "before_relaxation": {"source": "a calculated one from the Alexandria database", "space_group": "P4/nmm", "origin_choice": 2, "cell": {"a": 5.267, "c": 8.48}, "sites": [["Ba", "2c", 0.25, 0.25, 0.355], ["Ca", "2a", 0.75, 0.25, 0], ["Sn", "2c", 0.25, 0.25, 0.7739]]}}, "values": {"formation_energy_eV_per_atom": -0.815, "energy_above_hull_meV_per_atom": 11, "cohesive_energy_eV_per_atom": 3.27, "band_gap_eV": 0.45, "gap_is_direct": true, "least_direct_gap_eV": 0.45, "density_g_per_cm3": 4.2, "volume_Å3_per_atom": 38.98, "magnetic_order": "none", "formation_energy_with_spin_orbit_eV_per_atom": -0.816, "band_gap_with_spin_orbit_eV": 0.34, "least_direct_gap_with_spin_orbit_eV": 0.34, "dimensions_of_bonding": 3, "is_polar": false, "nearest_neighbours_Å": {"Ca–Sn": 3.24, "Ba–Sn": 3.54}, "neighbours": {"Ba": "5 Sn (1 at 3.54 and 4 at 3.89 Å), 4 Ca at 3.99 Å and 4 Ba at 4.45 Å", "Ca": "4 Sn at 3.24 Å, 4 Ca at 3.73 Å and 4 Ba at 3.99 Å", "Sn": "4 Ca at 3.24 Å and 5 Ba (1 at 3.54 and 4 at 3.89 Å)"}, "lowest_mixture_of_other_formulas": [{"formula": "Ba2Sn", "space_group": "Pnma", "share_of_atoms": 0.5, "formation_energy_eV_per_atom": -0.769, "structure_is_from": "the Materials Project"}, {"formula": "Ca2Sn", "space_group": "Pnma", "share_of_atoms": 0.5, "formation_energy_eV_per_atom": -0.766, "structure_is_from": "the Materials Project"}], "energy_above_that_mixture_meV_per_atom": -47}, "notes_on_the_results": {"notes": ["With a gap as narrow as this crystal's, r²SCAN can put the wrong valley lowest, as it does in Ge.", "The crystal lies 11 meV per atom above another structure of this formula, one from the Materials Project in space group Pnma. That structure has a formation energy of −0.826 eV per atom and 38.2 Å³ per atom, and is listed with 12 atoms in its primitive cell. On its own mesh of k-points, that structure's gap is 0.5 eV in r²SCAN (a full calculation, which looks between those k-points, may find it up to 1 eV narrower, or closed). The Materials Project or the COD lists a sample in that space group.", "No moments survive from a start with parallel spins.", "The band gap is direct, at Γ.", "In r²SCAN, a gap as narrow as this crystal's is often half the real one, or less."]}, "run_times": {"relaxation_and_ground_state": ["The learned potential PET-MAD, first guess at the structure, which DFT may not use (6 atoms): 11 s on 4 vCPUs (AMD EPYC).", "r²SCAN single point, 2 runs (6 atoms): 5 s (75 k-points) and 11 s (36 k-points, spin-polarised) on 4 vCPUs (AMD EPYC).", "r²SCAN relaxation, 2 runs (6 atoms): 11 s (150 k-points, 3 steps) and 17 s (96 k-points, 6 steps) on 4 vCPUs (AMD EPYC).", "r²SCAN single point with band energies, 2 runs (6 atoms, 100 k-points): 6 s (bands at 3 k-points) and 9 s (bands at 78 k-points) on 4 vCPUs (AMD EPYC).", "r²SCAN+SOC single point with band energies (6 atoms, 75 k-points, bands at 10 k-points): 14 s on 4 vCPUs (AMD EPYC).", "r²SCAN+SOC single point with band energies (6 atoms, 75 k-points, with a search for the band edges over many further k-points): 8 s on 16 vCPUs (AMD EPYC).", "Together these used 7.7 vCPU-minutes."]}}